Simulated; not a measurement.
{"formula": "BaMnO3", "space_group": "P6_3mc", "property": "relaxed structure and ground state", "method": {"name": "BLYP", "program": "dft", "in_general": "The crystal is relaxed with density functional theory in a plane-wave PAW code, using BLYP, a GGA functional, with spin. DFT starts from a learned potential's guess (PET-MAD or PET-OMat) where that lies near the starting structure, and from the starting structure too where the guess goes far. A few collinear magnetic orders are tried wherever a moment survives, and the relaxation keeps the starting symmetry unless such an order lowers it. All this is at 0 K, for perfectly ordered crystals, without zero-point energy, spin–orbit coupling, a Hubbard U or long-range dispersion forces."}, "structure": {"cell": {"a": 5.861, "c": 4.921}, "sites": [["Ba", "2b", "1/3", "2/3", 0], ["Mn", "2a", 0, 0, 0.1829], ["O", "6c", 0.1463, 0.8537, 0.4301]], "relaxed_in": "BLYP", "starting_structure": "a calculated one from the Materials Project", "before_relaxation": {"space_group": "P6_3mc", "cell": {"a": 5.721, "c": 4.882}, "sites": [["Ba", "2b", "1/3", "2/3", 0], ["Mn", "2a", 0, 0, 0.2344], ["O", "6c", 0.1477, 0.8523, 0.4842]]}}, "values": {"volume_Å3_per_atom": 14.64, "density_g_per_cm3": 5.45, "formation_energy_eV_per_atom": -2.412, "band_gap_eV": 1.9, "least_direct_gap_eV": 2.07, "magnetic_order": "antiferromagnetic", "net_spin_moment_μB_per_formula_unit": 0.0, "largest_atomic_spin_moment_μB": 2.25}, "measured": ["Measured at an unlisted temperature, in space group P6_3cm: a = 9.847 Å and c = 4.808 Å (Cussen and Battle, Chemistry of Materials 12, 831, 2000; COD 4002229). The relaxed volume is 8.8% larger. The relaxed crystal is more symmetric than the measured one: its cell's shape differs by strains of up to 0.5%, and its atoms are displaced by up to 0.22 Å. The measured crystal has three times as many atoms in its primitive cell."], "notes_on_the_results": {"notes": ["Relaxed BaMnO₃: space group P6_3mc, 10 atoms in the primitive cell, 14.64 Å³ per atom, 5.45 g/cm³", "Neighbours: Ba has 12 O (3 at 2.84, 6 at 2.96 and 3 at 3.39 Å) [BaO₁₂ anticuboctahedron]. Mn has 6 O (3 at 1.92 and 3 at 1.94 Å) [MnO₆ octahedron, angles 83 to 96°]. O has 2 Mn at 1.92 and 1.94 Å (79° apart) and 4 Ba (1 at 2.84, 2 at 2.96 and 1 at 3.39 Å). The shortest Mn–Mn distance is 2.46 Å and Ba–Mn 3.50 Å.", "DFT ends in this structure both from the starting structure and from a learned potential's guess.", "Formation energy: −2.412 eV per atom, from bcc Ba (space group Im-3m), α-Mn (space group I-43m, taken as ferrimagnetic, unlike the real metal) and O₂ molecules.", "Magnetism: antiferromagnetic, with no net moment. Spins are opposed in all of the Mn–Mn pairs at 2.46 Å. The spins form alternating (102) layers, 2.2 Å apart. The moments within atomic spheres, whose radii are about 0.4 of each atom's shortest bond and so grow with it, are Mn ±2.25 μB.", "This is the lowest state found from seven collinear starts. On the structure relaxed from parallel spins, rougher runs with fewer k-points give the states these energies in meV per Mn, by the share of Mn–Mn pairs that are opposed: this order (all at 2.51 Å and 2/3 at 5.86 Å), −181; all at 2.51 Å and none at 5.86 Å, −179; half at 2.51 Å and 2/3 at 5.86 Å, −95; half at 2.51 Å and none at 5.86 Å, −94; parallel, 0. With each relaxed and with the full k-points, this state lies 197 meV per Mn below parallel spins. The list leaves out further states, from −2.3 up.", "Band gap (BLYP): 1.90 eV, indirect. The least direct gap is 2.07 eV. That is in the zone of the magnetic cell, which is twice as large as the crystal's primitive cell and folds its bands."]}, "run_times": {"this_calculation": ["The learned potential PET-OMat, first guess at the structure, which DFT may not use (10 atoms): 10 s on 4 vCPUs (Intel Xeon).", "BLYP single point, 14 runs: from 4 s (10 atoms, 5×5×5 k-mesh, light settings) to 22 s (10 atoms, 384 k-points, spin-polarised) on 4 vCPUs, summing to 3.0 min.", "BLYP single point, 2 runs (20 atoms, spin-polarised): 10 s (144 k-points) and 14 s (108 k-points, light settings) on 16 vCPUs.", "BLYP relaxation, 2 runs (10 atoms, spin-polarised, 7 steps): 12 s (80 k-points) and 17 s (150 k-points) on 4 vCPUs (AMD EPYC).", "BLYP relaxation, 2 runs (20 atoms, spin-polarised): 8 s (36 k-points, 6 steps) and 17 s (32 k-points, 7 steps) on 16 vCPUs (AMD EPYC).", "BLYP single point with band energies, 3 runs (20 atoms, 144 k-points, spin-polarised): from 13 s (bands at 7 k-points) to 29 s (bands at 72 k-points) on 16 vCPUs (AMD EPYC), summing to 56 s.", "Together these used 43 vCPU-minutes."]}}